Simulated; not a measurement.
{"formula": "Au3InBi", "space_group": "P2_1/m", "property": "Bader charges", "method": {"name": "r²SCAN, with Bader's analysis of the density", "program": "our DFT code", "known_error": "In our tests on over 100 crystals, our DFT code's and VASP's mean charges of an element differed by 0.01 e in the median, and by about 0.3 e at most, in perchlorates, where our DFT code's match a calculation with all the electrons."}, "notes": ["A Bader charge is not an oxidation state: in a salt it's usually smaller, and in an alloy it also counts how the atoms share the space.", "Our own script averages the atoms' charges, and gives any maximum of the density on a bond between two like atoms of a non-metal or metalloid to those atoms.", "Electrons between the atoms, as in an electride, count as an atom's unless the density has a maximum there.", "The values leave out spin–orbit coupling."], "structure": {"cell": {"a": 5.603, "b": 7.075, "c": 5.761, "beta": 104.3}, "sites": [["Au", "2e", 0.0104, 0.25, 0.2511], ["Au", "4f", 0.3224, 0.5503, 0.1443], ["In", "2e", 0.5789, 0.25, 0.4034], ["Bi", "2e", 0.1642, 0.25, 0.773]], "relaxed_in": "r²SCAN", "starting_structure": "a calculated one from the Alexandria database"}, "values": {"mean_charges_e": {"Au": -0.48, "In": 0.78, "Bi": 0.66}, "mean_basin_volumes_Å3": {"Au": 22.6, "In": 18.9, "Bi": 24.1}}, "ground_state": {"method": "r²SCAN", "program": "our DFT code", "energy_above_hull_meV_per_atom": 68, "magnetic_order": "none"}, "run_times": {"this_property": ["Our DFT code, r²SCAN single point with Bader charges (10 atoms, 392 k-points): 11 s on 16 vCPUs (AMD EPYC)."]}}